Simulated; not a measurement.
{"formula": "CaPt5Si3", "space_group": "Cmcm", "property": "optical response and colour of a metal", "method": {"name": "r²SCAN", "program": "dft", "known_error": "In our tests on 21 metals, its reflectance near 633 nm missed the measured one by 4 percentage points in the median, but by 19 to 28 in copper, TiN and AuAl₂, and in an earlier test by 38 in VN."}, "notes": ["The spectrum is that of independent particles, without local fields or spin–orbit coupling. The free electrons' damping isn't calculated, but taken as 0.1 eV. The transitions between bands are smeared by 0.1 eV, and their lifetimes, which would smooth peaks and dips, are left out.", "A reflectance is a flat surface's at normal incidence, and the colour is that of its mirror reflection in daylight. They and ε are means over polarisations. The film is free-standing and has that mean ε, and the sunlight is AM1.5G. The sphere is far smaller than the wavelength, and a value for a range is a mean over photon energy.", "The lowest plasmon is taken as the first energy at which ε₁ rises through zero with an ε₂ under 2, or under 5 if that zero is sharp. The strongest peak of energy loss can lie far higher. Over 8 eV ε₁ often grazes zero, so the plasmon can be many eV wide, and another zero could have counted. Its energy hasn't been tested against measurement."], "values": {"unscreened_plasma_energy_of_free_electrons_eV": 3.32, "least_unscreened_plasma_energy_over_polarisations_eV": 2.56, "polarisation_of_plasmon_and_onset": "along a", "lowest_plasmon_eV": 18.16, "interband_onset_eV": null, "reflectance_percent": {"450 nm": 45, "550 nm": 48, "633 nm": 52, "650 nm": 51}, "permittivity_at_633_nm": {"ε1": 1.4, "ε2": 19}, "interband_ε2": {"0.5 eV": 50, "0.75 eV": 34, "1 eV": 27, "1.25 eV": 22, "1.5 eV": 21, "2 eV": 18, "3 eV": 11, "5 eV": 7.0}, "colour_CIELAB": {"L*": 75, "a*": 1, "b*": 4, "C*": 4}, "sunlight_absorbed_by_an_opaque_piece_percent": 47, "daylight_through_a_10_nm_film_percent": 28, "width_of_hyperbolic_range_eV": 0.0, "absorption_of_a_small_sphere_in_water_um2_per_um3": {"400 to 700 nm": 18, "700 to 1350 nm": 6.1}, "mean_interband_ε2_from_800_to_2500_nm": 29}, "structure": {"cell": {"a": 3.916, "b": 12.455, "c": 12.648}, "sites": [["Ca", "4c", 0, 0.1521, 0.25], ["Pt", "4a", 0, 0, 0], ["Pt", "8f", 0, 0.208, 0.5786], ["Pt", "8f", 0, 0.449, 0.1446], ["Si", "4c", 0, 0.8839, 0.25], ["Si", "8f", 0, 0.386, 0.5407]], "relaxed_in": "r²SCAN", "starting_structure": "a calculated one from the Alexandria database"}, "ground_state": {"method": "r²SCAN", "program": "dft", "energy_above_hull_meV_per_atom": 81, "magnetic_order": "none"}, "notes_on_the_results": {"notes": ["The free electrons' plasma energy is 3.32 eV (3.9 along a, 2.6 along b and 3.4 along c). The plasmon is given for light polarised along a, where the crystal conducts best. That polarisation's ε₁ first rises through zero at 1.73 eV, but with an ε₂ of 14 that is too damped to count as a plasmon. The lowest zero that is sharp, or has little loss, is the plasmon at 18.16 eV.", "For light polarised along a, the ε₂ of the transitions between bands is already over 1 at 0.3 eV, the lowest energy that is looked at, so no onset is given. A clear window, in which it stays under 1 just above the plasmon, is looked for only where the plasmon lies under 5 eV.", "At 633 nm, by axis, ε is 2.6 + 17i along a, −2.1 + 19i along b and 3.8 + 19i along c. Depending on the polarisation, it reflects 49% along a, 55% along b and 50% along c, a contrast of 7 points by the unrounded values.", "The absorption of a small sphere of it in water has no strong, clear peak between 0.5 and 5 eV, but rises to 52 μm² per μm³ by 5 eV. The sphere's plasmon needs ε₁ near −3.5 and a small ε₂.", "From 0.47 eV to 3.12 eV, ε₁ is negative for one polarisation and positive for another, and that is the widest of several such stretches. But to count as hyperbolic it has to be larger in size than ε₂ in both, and no such range is 0.05 eV wide. Within that stretch it comes nearest at 0.92 eV, where ε is −15 + 26i along a, −4.0 + 45i along b and 5.4 + 24i along c."]}, "run_times": {"this_property": ["r²SCAN single point with independent-particle optics (18 atoms, 192 k-points, 265 bands, k·p interpolation between the k-points): 2.7 min on 16 vCPUs (Intel Xeon)."]}}